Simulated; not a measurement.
{"formula": "Rb2PbBr6", "space_group": "Fm-3m", "property": "spin–orbit splittings at the band edges", "method": {"name": "r²SCAN with spin–orbit coupling", "program": "dft", "known_error": "In our tests on 11 semiconductors with no atom heavier than tellurium, r²SCAN's split-off energies were typically 5% under the measured ones (in Carrier and Wei, arXiv:cond-mat/0403409), while its gaps are usually too narrow, and its spin splittings have had only one test against measurement (Sakano et al., arXiv:1205.3005)."}, "notes": ["The bands, and so the gap, were made self-consistent with spin–orbit coupling, with no atom moved.", "The crystal has an inversion, which with time reversal keeps every level twofold, so no band's spins are split."], "caution": "Some of these results are doubtful; see the notes after them.", "structure": {"cell": {"a": 10.7}, "sites": [["Rb", "8c", 0.25, 0.25, 0.25], ["Pb", "4a", 0, 0, 0], ["Br", "24e", 0.2526, 0, 0]], "relaxed_in": "r²SCAN+rVV10", "starting_structure": "a calculated one from the Alexandria database"}, "values": {"r²SCAN_gap_without_the_coupling_eV": 0.38, "r²SCAN_gap_with_the_coupling_eV": 0.35, "valence_top_at": "Γ", "conduction_bottom_at": "Γ", "valence_spin_splitting_meV": 0, "valence_spin_splitting_coefficient_α_eV_Å": 0, "conduction_spin_splitting_meV": 0, "conduction_spin_splitting_coefficient_α_eV_Å": 0}, "ground_state": {"method": "r²SCAN+rVV10", "program": "dft", "energy_above_hull_meV_per_atom": 32, "magnetic_order": "none"}, "notes_on_the_results": {"notes": ["Without the coupling, the valence edge at Γ is a threefold level. With it, the second pair of levels there lies under 1 meV lower than the first, and the third 365 meV lower. The closest fit to one threefold level has a split-off energy of 365 meV. That doesn't count as a value, since without the coupling another level lies 411 meV lower, and the coupling here may be strong enough to mingle the two.", "Without the coupling, the conduction edge isn't a threefold level that lies clear of the other bands, so it gets no split-off energy.", "The remaining notes are on the crystal's structure and ground state.", "In r²SCAN+rVV10, a gap as narrow as this crystal's is often half the real one, or less."]}, "run_times": {"this_property": ["r²SCAN single point, 2 runs (9 atoms): 6 s (3×3×3 k-mesh) and 7 s (5×5×5 k-mesh) on 4 vCPUs (Intel Xeon).", "r²SCAN single point with band energies, 2 runs (9 atoms, 4×4×4 k-mesh): 5 s (bands at 2 k-points) and 7 s (bands at 32 k-points) on 4 vCPUs (Intel Xeon).", "r²SCAN+SOC single point with band energies (9 atoms, 4×4×4 k-mesh, with a search for the band edges over many further k-points): 6 s on 16 vCPUs (AMD EPYC).", "Together these used 3.3 vCPU-minutes."]}}